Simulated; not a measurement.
{"formula": "Co6ZnP4", "space_group": "P-6m2", "property": "relaxed structure and formation energy", "method": {"name": "r²SCAN", "program": "dft", "known_error": "On magnetic metals in our tests, it missed measured formation enthalpies by 0.08 eV per atom and volumes by 2% on average. Its competing phases and elements may have used any of our builds. Put on one zero, their energies agreed within 0.13 meV per atom in nine of ten, but about one magnetic run in fifty ended in another state."}, "notes": ["A learned potential took the relaxation's first steps, and DFT finished it. No distortion of lower symmetry was looked for, except any that an order of spins or orbitals brings, so the crystal may be unstable against one.", "The hull is built from a list of measured and predicted phases of these elements, in the same method. Most of those were relaxed by a learned potential and then loosely by DFT, which in a few left the potential's cell as it was.", "In our tests the cohesive energies of 22 transition metals missed by 0.4 eV per atom on average, and a compound carries its elements' errors in proportion.", "The states at the Fermi level are averaged over about 0.1 eV.", "A label such as Co1 counts that element's sites, in the structure's order.", "Our list of phases has no other structure of this formula, so none was compared.", "r²SCAN puts the magnetic metals Cr, Fe and Co too low in energy beside many of their compounds, so one that has been made can seem unstable, most of all where that element is among its competing phases. In our tests, the formation energies of CoSb, Co₂P, Zr₂Co, HfCo₂, FeGe, FeSi and Cr₃Si lay about 0.1 to 0.2 eV per atom above measured ones, but those of Pt's alloys with Cr or Fe (CrPt₃, FePt, FePt₃ and Fe₃Pt) lay about as far below.", "r²SCAN can give a metal moments that are too large, or that the real one lacks, and can choose the wrong order."], "values": {"formation_energy_eV_per_atom": -0.409, "energy_above_hull_meV_per_atom": 25, "cohesive_energy_eV_per_atom": 4.35, "band_gap_eV": 0.0, "states_at_fermi_level_per_eV_per_atom": 0.34, "unenhanced_sommerfeld_coefficient_mJ_per_K2_per_mol_of_atoms": 0.79, "density_g_per_cm3": 7.41, "volume_Å3_per_atom": 11.06, "magnetic_order": "ferromagnetic", "kind_of_order_is_decided_in_this_method": true, "net_moment_μB_per_formula_unit": 1.93, "dimensions_of_bonding": 3, "is_polar": false, "nearest_neighbours_Å": {"Co–P": 2.16, "Zn–P": 2.66}, "neighbours": {"Co1": "5 P at 2.29 Å and 6 Co (2 at 2.57 and 4 at 2.61 Å)", "Co2": "4 P (2 at 2.16 and 2 at 2.26 Å), 6 Co (4 at 2.61 and 2 at 2.70 Å) and 2 Zn at 2.76 Å [CoP₄ tetrahedron, angles 93 to 114°]", "Zn": "6 P at 2.66 Å and 6 Co at 2.76 Å [ZnP₆ trigonal prism]", "P1": "9 Co (6 at 2.26 and 3 at 2.29 Å)", "P2": "6 Co (2 at 2.16 and 4 at 2.29 Å) and 2 Zn at 2.66 Å"}, "shortest_distances_of_other_pairs_Å": {"Zn–Zn": 3.28}, "lowest_mixture_of_other_formulas": [{"formula": "Co2P", "space_group": "Fm-3m", "share_of_atoms": 0.727, "formation_energy_eV_per_atom": -0.455, "structure_is_by_analogy": true}, {"formula": "Zn3P2", "space_group": "P4_2/nmc", "share_of_atoms": 0.151, "formation_energy_eV_per_atom": -0.277, "structure_is_from": "the Materials Project"}, {"formula": "CoP", "space_group": "Pnma", "share_of_atoms": 0.121, "formation_energy_eV_per_atom": -0.505, "structure_is_from": "the Materials Project"}], "energy_above_that_mixture_meV_per_atom": 25}, "structure": {"cell": {"a": 6.547, "c": 3.278}, "sites": [["Co", "3j", 0.5356, 0.4644, 0], ["Co", "3k", 0.1959, 0.8041, 0.5], ["Zn", "1a", 0, 0, 0], ["P", "1c", "1/3", "2/3", 0], ["P", "3k", 0.8151, 0.1849, 0.5]], "relaxed_in": "r²SCAN", "before_relaxation": {"source": "a calculated one, made by putting other elements into a structure from the Materials Project or the Crystallography Open Database and relaxing it with the learned potential PET-OMat", "space_group": "P-6m2", "cell": {"a": 6.597, "c": 3.286}, "sites": [["Co", "3j", 0.5346, 0.4654, 0], ["Co", "3k", 0.194, 0.806, 0.5], ["Zn", "1a", 0, 0, 0], ["P", "1c", "1/3", "2/3", 0], ["P", "3k", 0.8128, 0.1872, 0.5]]}}, "notes_on_the_results": {"notes": ["Through its 5 P, Co1 shares edges with 8 Co and 2 Zn, and corners with 12 Co (Co–P–Co 120 to 134°) and 4 Zn. Through its 4 P, Co2 shares edges with 6 Co and 2 Zn, and corners with 14 Co (Co–P–Co 93 to 140°). Through its 6 P, Zn shares faces with 2 Zn, edges with 12 Co, and corners with 12 Co.", "The formation energy is relative to ferromagnetic fcc Co (lower in r²SCAN than its usual form), hcp Zn and black P (measured enthalpies usually start from red P or else from white P, which lies higher).", "The Co₂P in the mixture lies 50 meV per atom below a measured form, which is in space group Pnma (COD 9009202).", "The relaxed crystal is itself among the listed phases, one built by analogy with a form of MgCo₆P₄."]}, "run_times": {"relaxation_and_ground_state": ["The learned potential PET-OMat, first guess at the structure, which DFT may not use (11 atoms): 9 s on 4 vCPUs (Intel Xeon).", "r²SCAN single point, 7 runs (11 atoms): from 10 s (297 k-points, light settings) to 31 s (297 k-points, spin-polarised, light settings) on 4 vCPUs (Intel Xeon), summing to 2.5 min.", "r²SCAN single point, 8 runs (spin-polarised): from 7 s to 2.1 min (both of those: 22 atoms, 162 k-points, light settings) on 16 vCPUs, summing to 5.0 min.", "r²SCAN relaxation, 2 runs (spin-polarised): 20 s (11 atoms, 432 k-points, 5 steps) and 84 s (22 atoms, 480 k-points, 4 steps) on 16 vCPUs (Intel Xeon).", "r²SCAN single point (11 atoms, 297 k-points, spin-polarised, light settings): 3.0 min on 4 vCPUs (Intel Xeon).", "r²SCAN single point with band energies (11 atoms, 960 k-points, bands at 162 k-points, spin-polarised): 43 s on 16 vCPUs (Intel Xeon).", "Together these used 2.4 vCPU-hours."]}}